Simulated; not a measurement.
{"formula": "BaCaMnTe3", "space_group": "Cmcm", "property": "band gap and magnetic moments under pressure", "method": {"name": "r²SCAN+rVV10, from cells of slightly less and more volume with the shape and atoms relaxed, at 0 K", "program": "dft", "known_error": "In our tests of r²SCAN on nine mostly stiff crystals without moments, the gap's dE/d ln V was on average 1.0 eV from the measured one and its dE/dP 7 meV per GPa, though a soft crystal's error per GPa can be many times that, and those tests say nothing of a magnet's slopes."}, "notes": ["The slopes leave out spin–orbit coupling, which can change them.", "The remaining notes are on the crystal's structure and ground state.", "Without a U, the gap in r²SCAN+rVV10 of a compound with moments on an open d shell can be several times too narrow.", "With spin–orbit coupling a gap in r²SCAN+rVV10 is usually too narrow, so it needn't be nearer the real one than the gap without.", "r²SCAN+rVV10 can choose the wrong magnetic order, or give one to a crystal that really has none."], "caution": "Some of these results are doubtful; see the notes after them.", "values": {"gap_slope_with_pressure_meV_per_GPa": null, "gap_slope_with_log_volume_eV": null, "least_direct_gap_slope_with_log_volume_eV": 1.85, "log_moment_slope_with_log_volume": 0.07, "hydrostatic_bulk_modulus_GPa": 30.5}, "structure": {"cell": {"a": 4.559, "b": 15.016, "c": 11.677}, "sites": [["Ba", "4c", 0, 0.2487, 0.25], ["Ca", "4a", 0, 0, 0], ["Mn", "4c", 0, 0.532, 0.25], ["Te", "4c", 0, 0.9273, 0.25], ["Te", "8f", 0, 0.3604, 0.565]], "relaxed_in": "r²SCAN+rVV10", "starting_structure": "a calculated one from the Open Quantum Materials Database"}, "ground_state": {"method": "r²SCAN+rVV10", "program": "dft", "energy_above_hull_meV_per_atom": 10, "band_gap_eV": 1.58, "band_gap_with_spin_orbit_eV": 1.37, "magnetic_order": "antiferromagnetic"}, "notes_on_the_results": {"notes": ["With 2% less and more volume (steps of 0.02 in ln V), and the shape and atoms relaxed, in the same magnetic order, the pressure changes by +0.64 and −0.58 GPa, which is a bulk modulus of 30.5 GPa. Each 1% of volume changes a by 0.22%, b by 0.36% and c by 0.43%.", "The r²SCAN+rVV10 gap changes by −57 meV when squeezed and by +44 meV when stretched. Those make no single slope. The squeezed side alone gives a dE/d ln V of 2.87 eV and the stretched side 2.21, and neither counts as a result.", "The least direct gap changes by −39 meV when squeezed and by +35 meV when stretched, so its dE/d ln V is 1.85 eV and its dE/dP is −60.6 meV per GPa.", "The integral of the spin density's size, which is 0.82 μB per atom, changes by −0.15% when squeezed and by +0.13% when stretched, so d ln m/d ln V is 0.07.", "Its elastic constants didn't settle whether the structure is mechanically stable, and these results are for it with its symmetry kept.", "The remaining notes are on the crystal's structure and ground state.", "The ground state's band edges weren't searched for again with spin–orbit coupling, so its gap with that may be too wide."]}, "run_times": {"this_property": ["r²SCAN+rVV10 relaxation in a fixed cell, 7 runs (24 atoms, 48 k-points, spin-polarised): from 54 s (3 steps) to 93 s (4 steps) on 16 vCPUs (AMD EPYC), summing to 8.8 min.", "r²SCAN+rVV10 single point with band energies, 3 runs (24 atoms, 48 k-points, spin-polarised): from 54 s (bands at 23 k-points) to 94 s (bands at 57 k-points) on 16 vCPUs (AMD EPYC), summing to 3.4 min.", "Together these used 3.3 vCPU-hours."]}}